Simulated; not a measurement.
{"property": "capture of carriers at a defect's level", "host": "monoclinic HfO₂", "formula": "HfO2", "space_group": "P2_1/c", "defect": "C on a site of O next to Sr on a site of Hf", "symbol": "C_O–Sr_Hf", "level": "(+1/0)", "lies_on": "site 2 of O's 2 kinds (3 Hf at a mean 2.08 Å in the crystal)", "method": "Every value is calculated by DFT, and not measured, in our plane-wave PAW DFT code. Each is under its method's name: the screened hybrid HSE06; DD-r²SCAN, which is r²SCAN with a share of 1/ε∞ = 0.22 of unscreened exact exchange; the middle-range hybrid HISS; or plain r²SCAN, whose gap is too narrow. The cell has 144 sites, on r²SCAN's lattice, with one mean-value k-point and smooth cutoffs centred on 510 eV (HSE06 and HISS) and 540 eV (DD-r²SCAN and r²SCAN). Each charge's start came from a search of many sites, shapes and spins in r²SCAN and HSE06, on an earlier build. HSE06 relaxed those starts. To find two states that a downhill path joins, one charge's structure is then given the other charge and relaxed. Each method relaxed both states at those spins, and followed each along the line through the minima, with closed shells kept unpolarised. Lower electronic states were searched for at both minima's structures, and not at the other points. The points take a looser SCF tolerance than the default, which moved a test's energy by under 0.2 meV. Where the carrier leaves its orbital on the defect, the difference of the two curves is extended as a straight line. Levels have Kumagai and Oba's correction (Phys. Rev. B 89, 195205), and count from that method's own band edges. The ions beyond the cell are added, as a second vibration that a point charge displaces, to the relaxation energies, Huang–Rhys factors, light, barriers and cross-sections. Cross-sections follow Alkauskas, Yan and Van de Walle (Phys. Rev. B 90, 075202), on each method's anharmonic curves. All take HSE06's electron–phonon coupling with the bands within 26 meV of the edge, uncorrected for the cell's charge, and a point charge's Sommerfeld factor at HSE06's harmonic mean mass. That analysis is by our own code. There is no spin–orbit coupling, dispersion term, vibrational entropy or narrowing of the gap by vibrations.", "lab_check": {"result": "This kind missed most of the marks that were set before it was compared with measurements. Only its levels passed. The figures are HSE06's, mostly for Si, Ge and GaN, and no gate oxide or silicon nitride was checked.", "levels": "Passed in HSE06 and DD-r²SCAN, and missed in the other two. 55 of 57 were found, and missed by 0.13 eV on average (10% of the gap), and by up to 0.67. DD-r²SCAN's missed by 0.13, HISS's by 0.18 and r²SCAN's by 0.28. Differences within a host missed by 0.14 eV, which is 90% of their mean size, though those over 0.2 eV had the right sign in 93% of pairs. The only three in oxides (Ga₂O₃ and ZnO) were all about 0.4 eV too shallow (34 to 71% of their depth). HSE06's gaps of GaN and AlN are 8% too narrow, and the other hybrids' 5 to 16% too wide. Oxides' gaps may be further off.", "relaxation_energies": "Missed. 20 were too large by 0.17 eV on average (53% of the measured mean), as an offset and not a factor, and the other hybrids' were larger still. In GaN about 0.07 eV of that comes from how the measured ones are defined. Changes within a host were good to 28%, and those over 0.1 eV had the right sign in 96% of pairs. Ten phonon energies were 37% too low, largely as they leave out the ions beyond the cell.", "light": "Missed. All 16 energies were too low, by 0.45 eV on average (17%; DD-r²SCAN's missed by 12% and HISS's by 11%) and by up to 1.3 in ZnO, though changes over 0.2 eV within a host all had the right sign. Ten widths in GaN were within 11% on average, but their order was unreliable.", "cross_sections": "Missed badly. 30 of 44 got a value. The 16 that release under three times their relaxation energy were off by a median factor of 10, and by up to 10⁵. The other 14 were off by a median factor of about 6,000, and by up to 10¹⁰ or more, nearly all too low, as were all 7 at attractive centres.", "barriers": "Missed. The cross-sections' own had a value for only 11, which missed by 0.02 eV on average, or as much as their size. Of the 16 classical barriers on the curves, 8 were under 0.1 eV, and the rest were 0.12 to 2.3 eV. So a high barrier or a small cross-section here doesn't show that the real capture is slow."}, "known_error": "A random sample, of 69 levels of 25 defects, was repeated in HSE06 in a cell about twice as large, at one k-point. In gaps over 2 eV the levels moved by 0.3% of the gap on average, the relaxation energies by 1.5% of their mean and the barriers by 5% of theirs. In narrower gaps those were 1.3%, 7% and 27%, the last mostly in a few cases. Cross-sections typically moved under twofold, but at worst by over 10⁵ (in Ge). By the later, fuller set of those repeats, about one in nine distances between the minima, and one in seven Huang–Rhys factors, moved by 10% or more. Searching 26 crossings in all coordinates changed their barriers by about 20% of their mean, and lowered 5 by over 0.1 eV. In a small cell, VASP's HSE06 repeated 172 sums of the two relaxation energies to 0.3% of their mean in the wider gaps, and to 0.5% in the narrower. In one more it ended in another electronic state, and was 55% higher. A barrier that rests on an extended curve is rough. Searching 61 defects again, with three times the random moves, found a lower state at 7 of their 183 stable charges (4%).", "definitions": "Q is the mass-weighted distance along the straight line from the higher charge's minimum (x = 0) to the lower's (x = 1). A charge's relaxation energy is its energy at the other's structure above its own minimum. Its phonon energy is from the cell's curvature along Q about that minimum, and its Huang–Rhys factor counts the phonons in its relaxation. A barrier on the curves is the least classical energy at which the two states meet, with the carrier at its band's edge. Tunnelling or a crossing off the line can make a real activation energy far lower, and a repulsive centre's field adds to it. Marcus's is (released − λ)²/4λ, for the mean relaxation energy λ, where the two are within twofold. A capture is inverted if it releases more than the final charge's relaxation energy. Light's energies are vertical ones, between the level and that band's edge. They're given where they lie in the gap and both charges keep the carrier on the defect, and don't show that it glows. A width is at half height, for a Gaussian. It takes one vibration along the line for all those in the cell, and so is narrower than they would give wherever soft and stiff ones both take part. A cross-section is for direct capture by many phonons alone, into one final structure, and is the coefficient over √(3kT/m), with the density-of-states mass. It leaves out capture through excited or hydrogen-like states, other vibrations, Auger capture and light, so a real one can be far larger. The carrier is taken to be in its band, though many oxides trap holes by themselves. A host's atom between the sites, with an empty site beside it, has sometimes just swung aside by about 1 Å, with its bonds whole. A small v is a vacancy.", "notes_with_values_in_HSE06_unless_they_name_another_method": ["In this host HSE06 traps a hole with no defect, about 0.11 eV from its band's edge. So a defect binds one only by as much as its level is deeper than that.", "Some of these results are doubtful; see the notes after them."], "band_gap_eV": {"HSE06": 5.72, "DD-r²SCAN": 6.58, "HISS": 6.58, "r²SCAN": 4.59}, "level_above_valence_band_eV": {"HSE06": 3.69, "DD-r²SCAN": 4.22, "HISS": 4.39, "r²SCAN": 2.89}, "distance_between_the_minima_u½Å": {"HSE06": 4.15, "DD-r²SCAN": 4.07, "HISS": 3.73, "r²SCAN": 4.11}, "longest_move_of_an_atom_Å": {"HSE06": 0.34, "DD-r²SCAN": 0.33, "HISS": 0.28, "r²SCAN": 0.34}, "part_of_each_relaxation_energy_from_ions_beyond_the_cell_eV": 0.28, "states": [{"charge": 1, "net_spin_μB": 1, "structure_in_HSE06": "One O lies between the sites, with 1 C at 1.35 Å, 2 Hf at 2.13 to 2.74 Å, 4 O at 2.35 to 2.73 Å and 1 Sr at 2.44 Å. One Sr lies on a 7-fold site of Hf, with 6 O at 2.26 to 2.46 Å and 1 C at 2.61 Å. One C lies between the sites, with 2 O at 1.35 to 1.43 Å, 1 Hf at 2.22 Å and 1 Sr at 2.61 Å. A 3-fold site of O is empty, 1.06 Å from the O, 2.24 Å from the Sr and 2.32 Å from the C. A 3-fold site of O is empty, 2.13 Å from the O, 2.07 Å from the Sr and 1.22 Å from the C. The two empty sites are 2.79 Å apart.", "relaxation_energy_eV": {"HSE06": 1.48, "DD-r²SCAN": 1.52, "HISS": 1.45, "r²SCAN": 1.42}, "phonon_energy_meV": {"HSE06": 24, "DD-r²SCAN": 25, "HISS": 26, "r²SCAN": 24}, "Huang_Rhys_factor": {"HSE06": 54.0, "DD-r²SCAN": 53.0, "HISS": 48.0, "r²SCAN": 51.0}}, {"charge": 0, "net_spin_μB": 0, "structure_in_HSE06": "One Sr lies on a 7-fold site of Hf, with 6 O at 2.26 to 2.48 Å and 1 C at 2.48 Å. One C lies between the sites, with 2 O at 1.50 to 1.53 Å, 2 Hf at 2.28 to 2.58 Å and 1 Sr at 2.48 Å. A 3-fold site of O is empty, 2.06 Å from the Sr and 1.28 Å from the C. Those two atoms are 2.48 Å apart.", "relaxation_energy_eV": {"HSE06": 1.16, "DD-r²SCAN": 1.2, "HISS": 1.22, "r²SCAN": 1.1}, "phonon_energy_meV": {"HSE06": 25, "DD-r²SCAN": 25, "HISS": 26, "r²SCAN": 24}, "Huang_Rhys_factor": {"HSE06": 39.0, "DD-r²SCAN": 40.0, "HISS": 39.0, "r²SCAN": 37.0}}], "electron_capture": {"reaction": "C_O–Sr_Hf(+1) + e⁻ → C_O–Sr_Hf(0)", "centre": "attractive", "energy_released_eV": {"HSE06": 2.03, "DD-r²SCAN": 2.36, "HISS": 2.19, "r²SCAN": 1.7}, "Marcus's_barrier_eV": {"HSE06": 0.1, "DD-r²SCAN": 0.18, "HISS": 0.14, "r²SCAN": 0.04}, "emitted_light_eV": {"HSE06": 0.87, "DD-r²SCAN": 1.16, "HISS": 0.97, "r²SCAN": 0.6}, "its_width_at_0_K_eV": {"HSE06": 0.44, "DD-r²SCAN": 0.45, "HISS": 0.47, "r²SCAN": 0.43}, "absorbed_light_that_frees_the_carrier_eV": {"HSE06": 3.51, "DD-r²SCAN": 3.87, "HISS": 3.64, "r²SCAN": 3.12}, "doubts_on_the_cross_section": "With the coupling at C_O–Sr_Hf(+1) instead, HSE06 gives 2.7e-18 cm². An attractive centre often captures much faster through its hydrogen-like states.", "direct_multiphonon_cross_section_at_300_K_cm²": {"HSE06": 1.5e-16, "DD-r²SCAN": 3.1e-18, "HISS": 8.6e-17, "r²SCAN": 3.3e-15}, "its_range_among_the_hybrids_in_decades": 1.7, "in_HSE06": {"coupling_eV_per_u½Å": 0.012, "coupling_taken_at": "C_O–Sr_Hf(0)", "Sommerfeld_factor_at_300_K": 10.0, "coefficient_at_300_K_cm³_per_s": 1.4e-09, "cross_section_cm²": {"150 K": 1.1e-16, "450 K": 2.7e-16}, "its_activation_energy_near_300_K_eV": 0.03}}, "hole_capture": {"reaction": "C_O–Sr_Hf(0) + h⁺ → C_O–Sr_Hf(+1)", "centre": "neutral", "energy_released_eV": {"HSE06": 3.69, "DD-r²SCAN": 4.22, "HISS": 4.39, "r²SCAN": 2.89}, "Marcus's_barrier_eV": {"HSE06": 1.07, "DD-r²SCAN": 1.51, "HISS": 1.75, "r²SCAN": 0.52}, "emitted_light_eV": {"HSE06": 2.21, "DD-r²SCAN": 2.71, "HISS": 2.94, "r²SCAN": 1.47}, "its_width_at_0_K_eV": {"HSE06": 0.54, "DD-r²SCAN": 0.55, "HISS": 0.56, "r²SCAN": 0.53}, "absorbed_light_that_frees_the_carrier_eV": {"HSE06": 4.85, "DD-r²SCAN": 5.42, "HISS": 5.61, "r²SCAN": 3.99}, "direct_multiphonon_cross_section_at_300_K_cm²": {"HSE06": 9.5e-24, "DD-r²SCAN": "under 1e-24", "HISS": "under 1e-24", "r²SCAN": 7.2e-19}, "in_HSE06": {"coupling_eV_per_u½Å": 0.026, "coupling_taken_at": "C_O–Sr_Hf(+1)", "Sommerfeld_factor_at_300_K": 1.0, "coefficient_at_300_K_cm³_per_s": 6.3e-17, "cross_section_cm²": {"150 K": "under 1e-24", "450 K": 3.4e-22}, "its_activation_energy_near_300_K_eV": 0.21}}, "agreement_between_methods": {"the_level_lies": {"in the gap's upper half": "HSE06, DD-r²SCAN, HISS and r²SCAN"}, "the_lower_barrier_on_the_curves_is": {"the electron's": "HSE06, DD-r²SCAN, HISS and r²SCAN"}, "the_electron's_capture_is": {"inverted": "HSE06, DD-r²SCAN, HISS and r²SCAN"}, "the_hole's_capture_is": {"inverted": "HSE06, DD-r²SCAN, HISS and r²SCAN"}, "range_of_λ_among_the_hybrids_as_percent_of_its_mean": 3}, "atoms_in_HSE06": {"orbital_that_takes_the_carrier": "By Löwdin's projections at x = 0.5 and one k-point, which can make like atoms differ, it has 52% on C1 (mostly p), 10% on Hf2 (mostly d) and 9% on O1 (mostly p), and 2% on the half of the atoms that is furthest from the defect.", "bonds_and_near_distances_that_change_most_Å_from_+1_to_0": ["Hf4–O1 2.739 → 2.309", "Hf1–C1 2.927 → 2.576", "O1–C1 1.352 → 1.527", "Sr1–C1 2.612 → 2.482", "O9–Hf1 2.107 → 2.231", "Hf2–O2 2.231 → 2.129"], "columns": "atom | place at x = 0, in Å from the defect's middle | move to x = 1, in Å | moments at x = 0 and 1, in μB | Bader charges likewise", "nearest_atoms": ["O1 | 0.20 0.38 0.86 | 0.17 -0.23 0.18 | 0.15 0.00 | -1.30 -1.22", "Sr1 | -0.79 -1.27 -0.64 | -0.01 0.02 0.00 | 0.02 0.00 | 1.58 1.56", "C1 | 0.31 1.08 -0.29 | -0.16 -0.07 0.10 | 0.47 0.00 | 0.48 -0.16", "O2 | 0.64 2.46 -0.13 | 0.00 -0.04 0.07 | 0.08 0.00 | -1.28 -1.25", "Hf1 | -1.36 1.10 2.11 | 0.10 -0.03 -0.15 | 0.02 0.00 | 2.77 2.73", "Hf3 | -0.43 1.08 -3.21 | -0.01 0.00 0.00 | 0.01 0.00 | 2.74 2.73", "O3 | 1.19 -2.24 -0.20 | -0.01 -0.01 -0.03 | 0.00 0.00 | -1.36 -1.36", "Hf4 | 1.86 -1.67 1.61 | -0.08 0.07 -0.02 | 0.01 0.00 | 2.74 2.75", "O4 | -1.61 -2.81 -2.13 | 0.00 0.00 0.00 | 0.00 0.00 | -1.39 -1.40", "O5 | -1.96 -0.01 -2.31 | -0.01 0.00 -0.02 | 0.01 0.00 | -1.41 -1.41", "O6 | -2.03 -2.82 0.69 | -0.01 0.00 0.01 | 0.00 0.00 | -1.39 -1.40", "O7 | -2.48 0.04 0.58 | -0.05 -0.03 -0.02 | 0.00 0.00 | -1.41 -1.41", "O8 | 1.34 2.07 -2.75 | -0.04 0.00 0.02 | 0.00 0.00 | -1.38 -1.39", "O9 | -2.37 2.53 3.29 | 0.02 -0.01 -0.02 | 0.00 0.00 | -1.40 -1.40"]}, "curves_in_HSE06": {"columns": "x | Q in u½Å | the cell's energy in eV above its own minimum, of C_O–Sr_Hf(+1) | of C_O–Sr_Hf(0). Brackets mark a point that the curve leaves out, as one charge's electrons are changing their state there or before it, and a dash one that wasn't obtained.", "points": ["-1.48 | -6.17 | 2.612 | (4.614)", "-1.09 | -4.54 | 1.402 | (3.250)", "-0.71 | -2.97 | 0.600 | 2.223", "-0.35 | -1.44 | 0.140 | 1.444", "0.00 | 0.00 | 0.000 | 0.871", "0.50 | 2.08 | 0.294 | 0.259", "0.75 | 3.12 | 0.664 | 0.071", "1.00 | 4.15 | 1.194 | 0.000", "1.36 | 5.65 | 2.274 | 0.187", "1.63 | 6.76 | 3.376 | 0.641", "1.89 | 7.84 | 4.754 | 1.447", "2.13 | 8.86 | (6.314) | 2.658"]}, "host_crystal": {"primitive_cell_Å": ["5.1136 0.0000 -0.0068", "0.0000 5.1816 0.0000", "-0.8647 0.0000 5.2237"], "supercell_matrix": [[-1, 2, -1], [1, 2, 1], [2, -1, -1]], "nearest_image_Å": 12.4, "means_over_directions_in_r²SCAN": {"optical_permittivity": 4.55, "static_permittivity": 17.6, "mean_longitudinal_optical_phonon_meV": 83}, "masses_of_one_band_and_valley_in_HSE06": {"electron": {"density_of_states": 1.6, "harmonic_mean": 1.3}, "hole": {"density_of_states": 3.1, "harmonic_mean": 2.7}}}, "notes_on_the_results": {"notes_with_values_in_HSE06_unless_they_name_another_method": ["In C_O–Sr_Hf(+1), C has left its site.", "This C_O–Sr_Hf(0) lies 0.26 eV above the lowest that was found at that charge, and so is metastable. The level between the two charges' lowest states is at 3.43 eV from the valence band's edge.", "In C_O–Sr_Hf(0), C has left its site.", "C_O–Sr_Hf(0) is never the lowest charge (a negative U), by at least 0.10 eV: +1 and -1 are equal at 3.33 eV from the valence band's edge."]}, "run_times": ["HSE06 relaxation and search for lower electronic states in our DFT code, 4 runs (144 atoms): 32 to 42 s each on one H100.", "HSE06 in our DFT code: both charges' relaxations, the points of both curves, and the searches for lower electronic states (144 atoms): 271 s on one H100.", "HSE06 relaxation of the perfect supercell, and band edges in the primitive cell, in our DFT code (144 atoms): 19 s on one H200.", "HSE06 electron–phonon couplings with the band edges in our DFT code (144 atoms): 181 s on one H100.", "DD-r²SCAN in our DFT code: both charges' relaxations, the points of both curves, and the searches for lower electronic states (144 atoms): 312 s on one H100.", "DD-r²SCAN relaxation of the perfect supercell, and band edges in the primitive cell, in our DFT code (144 atoms): 17 s on one H200.", "HISS in our DFT code: both charges' relaxations, the points of both curves, and the searches for lower electronic states (144 atoms): 297 s on one H100.", "HISS relaxation of the perfect supercell, and band edges in the primitive cell, in our DFT code (144 atoms): 49 s on one H200.", "r²SCAN in our DFT code: both charges' relaxations, the points of both curves, and the searches for lower electronic states (144 atoms): 1,336 s on 32 vCPUs (AMD EPYC 9755).", "r²SCAN relaxation of the perfect supercell, and band edges in the primitive cell, in our DFT code (144 atoms): 20 s on 32 vCPUs (AMD EPYC)."]}